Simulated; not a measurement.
{"formula": "RbInHfF6", "space_group": "P-31c", "property": "electric field gradients and quadrupole couplings", "method": {"name": "r²SCAN", "program": "dft", "known_error": "In our tests on 74 crystals, 83 quadrupole couplings of various elements lay typically 10% from the measured ones, and within 25% four times in five, though small ones can be far off."}, "notes": ["The gradients are for atoms at rest. Vzz is the tensor's principal value of largest size. A coupling is the size of eQVzz/h, for the isotope's tabulated quadrupole moment Q (Stone, IAEA, INDC(NDS)-0833, 2021).", "Spin–orbit coupling is left out, which can move the gradients at and beside In and Hf. In our tests it moved some heavy elements' by next to nothing, and Bi's in Bi₂Se₃ by over half.", "The remaining notes are on the crystal's structure and ground state.", "The gap of a halide in r²SCAN is typically 25 to 35% too narrow, by our tests."], "structure": {"cell": {"a": 6.835, "c": 8.112}, "sites": [["Rb", "2c", "1/3", "2/3", 0.25], ["In", "2b", 0, 0, 0], ["Hf", "2d", "2/3", "1/3", 0.25], ["F", "12i", 0.098, 0.4173, 0.6112]], "relaxed_in": "r²SCAN", "starting_structure": "a calculated one from the Alexandria database"}, "values": {"sites": {"Rb": {"Vzz_1e21_V_per_m2": 1.21, "asymmetry": 0.0, "isotope": "87Rb", "quadrupole_coupling_size_MHz": 3.92, "highest_NQR_line_MHz": 1.96}, "In": {"Vzz_1e21_V_per_m2": 3.49, "asymmetry": 0.0, "Vzz_axis": "along c", "isotope": "115In", "quadrupole_coupling_size_MHz": 65.2, "highest_NQR_line_MHz": 10.9}, "Hf": {"Vzz_1e21_V_per_m2": 6.36, "asymmetry": 0.0, "isotope": "177Hf", "quadrupole_coupling_size_MHz": 518, "highest_NQR_line_MHz": 111}, "F": {"Vzz_1e21_V_per_m2": 3.11, "asymmetry": 0.6}}}, "ground_state": {"method": "r²SCAN", "program": "dft", "energy_above_hull_meV_per_atom": 71, "magnetic_order": "none"}, "notes_on_the_results": {"notes": ["By Löwdin's projections, In's p orbital along the axis of Vzz holds 0.17 electrons, and the two across it 0.19 each on average. These counts move charge from anions to cations, so they compare only between sites with like neighbours, and to about 0.03 electron. In our tests an imbalance of under 0.2 electron followed the gradient poorly."]}, "run_times": {"this_property": ["r²SCAN single point with electric field gradients (18 atoms, 150 k-points): 26 s on 4 vCPUs (Intel Xeon).", "r²SCAN single point (18 atoms, 150 k-points): 50 s on 4 vCPUs (Intel Xeon).", "Together these used 5.1 vCPU-minutes."]}}